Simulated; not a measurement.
{"formula": "Na2NpGeO6", "space_group": "P4_2/m", "property": "phonon spectrum", "method": {"name": "harmonic phonons by finite displacements in r²SCAN", "program": "Our DFT code for the forces and phonopy 4.13 for the interpolation, with our own scripts for the force constants and sums", "known_error": "In our tests of r²SCAN, 11 of 136 crystals with a measured structure had an imaginary mode, and in 7 crystals whose lowest mode was at 20i to 73i cm⁻¹, VASP's lay within 9 cm⁻¹ of it."}, "notes": ["The force constants are from frozen waves at 6 distinct wavevectors, on a superlattice that is at least 10 Å across.", "The LO–TO splitting is from Born charges and ε∞ found by perturbation theory in our DFT code with PBEsol+U, on the crystal as relaxed in PBEsol+U, with a U of 4 eV on Np, so the longitudinal modes and the highest frequency are less sure than the rest.", "The optical frequencies at Γ are without the shift of the longitudinal modes.", "The zone's boundary is listed only where a wave doubles the cell.", "The dispersion's lines are in the reciprocal axes of the conventional cell, and run from Γ up to the wave that doubles the primitive cell. A point with * is interpolated, which is least sure for the lowest branches, and can make a real mode imaginary. At ζ = 0 the longitudinal modes have their shift for that direction. A mode with * that lies below the lowest calculated one may be the interpolation's own error.", "A negative frequency is an imaginary one.", "The vibrations are calculated without spin–orbit coupling, which can shift them with such heavy atoms.", "We haven't tested the vibrations of any compound of Np, Pu, Am or Cm against measurement.", "The remaining notes are on the crystal's structure and ground state.", "A partly filled 5f shell has several states in r²SCAN, and a calculation can end in one that is up to 0.1 eV per atom above the lowest, with another gap and another ranking of the magnetic orders.", "The ground state's moments on neptunium are the spins alone, without the orbital moments that spin–orbit coupling brings. The real moments on neptunium, and their order, may be quite different, or they may vanish.", "r²SCAN puts the filled 5f levels of neptunium too high and the empty ones too low, so the real gap may be much wider than r²SCAN's, as it was by 1.5 to 2 eV in our tests of three dioxides.", "With spin–orbit coupling a gap in r²SCAN is usually too narrow, so it needn't be nearer the real one than the gap without.", "r²SCAN can choose the wrong magnetic order, or give one to a crystal that really has none."], "caution": "Some of these results are doubtful; see the notes after them.", "structure": {"cell": {"a": 5.364, "c": 9.587}, "sites": [["Na", "2c", 0, 0.5, 0], ["Na", "2e", 0, 0, 0.25], ["Np", "2d", 0, 0.5, 0.5], ["Ge", "2f", 0.5, 0.5, 0.25], ["O", "4j", 0.2024, 0.1584, 0], ["O", "8k", 0.2683, 0.3404, 0.3453]], "relaxed_in": "r²SCAN", "starting_structure": "a guess, made by putting other elements into another crystal's structure, and relaxing or resizing it with learned potentials"}, "values": {"has_imaginary_modes": true, "most_imaginary_frequency_cm-1": -39, "most_imaginary_at": "X", "highest_frequency_cm-1": 909, "optical_frequencies_at_gamma_cm-1": [-24, 45, 45, 46, 46, 54, 83, 83, 94, 118, 123, 141, 141, 155, 155, 176, 176, 187, 187, 190, 192, 192, 197, 207, 236, 236, 261, 262, 266, 266, 267, 281, 281, 313, 371, 384, 387, 391, 394, 394, 408, 408, 423, 423, 431, 659, 676, 676, 701, 701, 745, 754, 771, 829, 834, 859, 859], "highest_longitudinal_frequency_at_gamma_cm-1": 906, "frequencies_at_zone_boundary_cm-1": {"X": [-39, -17, 51, 56, 60, 63, 70, 72, 74, 95, 118, 118, 119, 132, 137, 152, 153, 157, 166, 168, 172, 179, 180, 189, 196, 197, 204, 211, 233, 244, 250, 257, 264, 270, 304, 315, 345, 350, 351, 367, 381, 383, 389, 408, 432, 436, 442, 457, 651, 678, 681, 692, 701, 746, 766, 768, 843, 849, 875, 908], "R": [-38, -20, 55, 57, 61, 63, 66, 68, 81, 97, 114, 122, 123, 123, 135, 151, 153, 155, 159, 162, 177, 186, 189, 191, 196, 209, 212, 230, 231, 233, 233, 239, 265, 273, 300, 320, 345, 350, 355, 363, 374, 389, 395, 412, 427, 436, 447, 450, 665, 673, 678, 692, 701, 746, 763, 770, 843, 850, 873, 906], "M": [-22, -22, 37, 39, 63, 63, 79, 90, 92, 103, 112, 126, 130, 130, 137, 138, 138, 152, 158, 158, 161, 161, 161, 193, 195, 203, 203, 229, 229, 257, 263, 263, 270, 273, 273, 298, 306, 327, 348, 359, 377, 391, 419, 419, 436, 436, 469, 469, 645, 672, 691, 691, 704, 704, 765, 771, 857, 857, 891, 894], "A": [-20, -20, 36, 36, 66, 66, 81, 81, 92, 92, 114, 114, 128, 128, 141, 141, 152, 152, 160, 160, 168, 168, 176, 176, 204, 204, 225, 225, 240, 240, 249, 249, 273, 273, 277, 277, 336, 336, 345, 345, 385, 385, 419, 419, 434, 434, 470, 470, 659, 659, 691, 691, 704, 704, 768, 768, 857, 857, 892, 892], "Z": [14, 14, 41, 41, 56, 56, 57, 57, 66, 66, 77, 77, 123, 123, 138, 138, 155, 155, 174, 174, 190, 190, 192, 192, 202, 202, 229, 229, 236, 236, 265, 265, 275, 275, 283, 283, 353, 353, 391, 391, 393, 393, 411, 411, 422, 422, 429, 429, 676, 676, 701, 701, 749, 749, 770, 770, 832, 832, 859, 859]}, "dispersion_cm-1": {"(ζ, 0, 0)": {"ζ = 0": [-24, 0, 0, 0, 45, 46, 46, 54, 68, 83, 90, 94, 118, 123, 141, 141, 155, 161, 176, 176, 187, 190, 193, 193, 197, 201, 207, 235, 245, 261, 262, 266, 267, 277, 281, 281, 313, 371, 384, 387, 391, 394, 394, 408, 408, 423, 431, 461, 659, 676, 676, 701, 745, 747, 754, 771, 829, 834, 859, 906], "ζ = 1/4*": [-39, 21, 40, 46, 49, 64, 64, 71, 72, 85, 92, 98, 115, 128, 142, 149, 155, 158, 169, 169, 180, 188, 190, 191, 200, 202, 203, 217, 240, 247, 250, 261, 265, 267, 305, 309, 324, 359, 364, 377, 383, 385, 396, 408, 429, 432, 434, 459, 654, 677, 686, 695, 711, 748, 764, 770, 836, 841, 869, 907], "ζ = 1/3*": [-40, 16, 42, 52, 58, 67, 68, 70, 73, 89, 103, 109, 115, 129, 140, 153, 155, 155, 165, 168, 180, 183, 187, 188, 199, 201, 206, 207, 240, 244, 248, 260, 265, 268, 306, 310, 335, 353, 356, 375, 380, 382, 394, 408, 431, 435, 438, 457, 652, 677, 689, 689, 704, 747, 766, 769, 839, 845, 873, 907], "ζ = 1/2": [-39, -17, 51, 56, 60, 63, 70, 72, 74, 95, 118, 118, 119, 132, 137, 152, 153, 157, 166, 168, 172, 179, 180, 189, 196, 197, 204, 211, 233, 244, 250, 257, 264, 270, 304, 315, 345, 350, 351, 367, 381, 383, 389, 408, 432, 436, 442, 457, 651, 678, 681, 692, 701, 746, 766, 768, 843, 849, 875, 908]}, "(ζ, ζ, 0)": {"ζ = 0": [-24, 0, 0, 0, 45, 46, 46, 54, 68, 83, 90, 94, 118, 123, 141, 141, 155, 161, 176, 176, 187, 190, 193, 193, 197, 201, 207, 235, 245, 261, 262, 266, 267, 277, 281, 281, 313, 371, 384, 387, 391, 394, 394, 408, 408, 423, 431, 461, 659, 676, 676, 701, 745, 747, 754, 771, 829, 834, 859, 906], "ζ = 5/24*": [-36, 21, 38, 42, 51, 64, 65, 74, 82, 87, 90, 100, 115, 129, 143, 149, 150, 160, 167, 169, 176, 180, 187, 194, 199, 203, 204, 218, 236, 246, 255, 262, 264, 271, 290, 307, 331, 355, 363, 365, 380, 385, 403, 415, 419, 431, 443, 465, 652, 683, 684, 692, 721, 727, 766, 769, 839, 844, 874, 905], "ζ = 1/4*": [-34, 17, 39, 46, 57, 61, 63, 79, 89, 91, 92, 103, 116, 130, 142, 147, 151, 157, 166, 167, 173, 176, 184, 195, 200, 204, 204, 212, 235, 248, 256, 263, 264, 271, 291, 306, 329, 348, 360, 365, 379, 386, 405, 413, 422, 433, 449, 466, 650, 685, 686, 688, 716, 722, 768, 768, 842, 848, 878, 904], "ζ = 1/2": [-22, -22, 37, 39, 63, 63, 79, 90, 92, 103, 112, 126, 130, 130, 137, 138, 138, 152, 158, 158, 161, 161, 161, 193, 195, 203, 203, 229, 229, 257, 263, 263, 270, 273, 273, 298, 306, 327, 348, 359, 377, 391, 419, 419, 436, 436, 469, 469, 645, 672, 691, 691, 704, 704, 765, 771, 857, 857, 891, 894]}, "(0, 0, ζ)": {"ζ = 0": [0, 0, 0, 45, 45, 46, 46, 54, 62, 83, 83, 94, 123, 123, 141, 141, 155, 155, 176, 176, 187, 187, 190, 193, 193, 200, 207, 235, 235, 262, 266, 266, 267, 281, 281, 287, 334, 371, 387, 391, 394, 394, 408, 408, 423, 423, 425, 431, 676, 676, 701, 701, 745, 754, 762, 771, 829, 834, 859, 859], "ζ = 1/8*": [-3, -3, 18, 43, 43, 49, 49, 54, 62, 81, 81, 92, 123, 123, 140, 140, 155, 155, 175, 175, 187, 187, 189, 194, 194, 199, 210, 235, 235, 260, 266, 266, 268, 279, 281, 288, 335, 370, 387, 391, 394, 394, 409, 409, 423, 423, 426, 430, 676, 676, 701, 701, 745, 753, 763, 771, 829, 834, 859, 859], "ζ = 1/4*": [4, 4, 35, 42, 42, 54, 54, 55, 61, 79, 79, 87, 123, 123, 140, 140, 155, 155, 174, 174, 188, 189, 189, 197, 197, 197, 217, 233, 233, 254, 266, 266, 270, 278, 281, 287, 340, 366, 388, 391, 394, 394, 410, 410, 423, 423, 426, 430, 676, 676, 701, 701, 746, 752, 766, 772, 830, 834, 859, 859], "ζ = 1/2": [14, 14, 41, 41, 56, 56, 57, 57, 66, 66, 77, 77, 123, 123, 138, 138, 155, 155, 174, 174, 190, 190, 192, 192, 202, 202, 229, 229, 236, 236, 265, 265, 275, 275, 283, 283, 353, 353, 391, 391, 393, 393, 411, 411, 422, 422, 429, 429, 676, 676, 701, 701, 749, 749, 770, 770, 832, 832, 859, 859]}}, "density_of_states": {"bin_width_cm-1": 50, "percent_of_modes": [4, 11, 9, 14, 10, 7, 5, 8, 7, 2, 0, 0, 0, 7, 3, 3, 2, 3, 1], "percent_imaginary": 2.5}, "mean_frequency_cm-1": null, "zero_point_energy_meV_per_atom": null, "vibrational_entropy_J_per_K_mol_atoms": null, "isochoric_heat_capacity_J_per_K_mol_atoms": null}, "ground_state": {"method": "r²SCAN", "program": "our DFT code", "energy_above_hull_meV_per_atom": 0, "magnetic_order": "ferromagnetic", "kind_of_order_is_decided_in_this_method": false}, "notes_on_the_results": {"notes": ["There are imaginary modes at 5 of the 6 wavevectors that were calculated. The lowest calculated mode is 39i cm⁻¹ at X. It has 70% of its kinetic energy on Na and 23% on O, and moves the atoms mostly along c. Na moves furthest. So the crystal would distort at 0 K, unless zero-point motion prevents it. Heat can make such a structure stable, which harmonic phonons can't show.", "The sums over the modes don't count as values, since they need every mode to be real. With every imaginary mode, which is 2.5% of all, taken as a real one of the same size, the sums over the zone give a mean frequency of 326 cm⁻¹, a zero-point energy of 60.6 meV per atom, and at 298 K an entropy of 25.6 and a heat capacity of 19.6 J/(K·mol of atoms). The lowest gap in the spectrum runs from 470 to 645 cm⁻¹.", "The forces are those of its calculated ferromagnetic order at 0 K.", "The remaining notes are on the crystal's structure and ground state.", "The magnetic order is undecided, since the lowest states are too close to rank with confidence."]}, "run_times": {"this_property": ["Our DFT code, r²SCAN single point, 82 runs (spin-polarised): from 38 s (20 atoms, 128 k-points) to 7.7 min (40 atoms, 64 k-points) on 16 vCPUs, summing to 5.4 h.", "Our DFT code, PBEsol+U single point, 4 runs (20 atoms, spin-polarised): from 11 s (18 k-points, light settings) to 38 s (36 k-points) on 4 vCPUs (Intel Xeon), summing to 94 s.", "Our DFT code, PBEsol+U single point (20 atoms, 150 k-points, spin-polarised): 25 s on 16 vCPUs (Intel Xeon).", "Our DFT code, PBEsol+U search for the lowest filling of the orbitals, 2 runs (20 atoms, 8 k-points, spin-polarised, light settings): 14 to 16 s each on 4 vCPUs (Intel Xeon).", "Our DFT code, PBEsol+U relaxation (20 atoms, 36 k-points, spin-polarised, 6 steps): 36 s on 16 vCPUs (Intel Xeon).", "Our DFT code, PBEsol+U single point with band energies, 2 runs (20 atoms, 150 k-points, spin-polarised): 15 s (bands at 51 k-points) and 20 s (bands at 18 k-points) on 16 vCPUs.", "Our DFT code, PBEsol+U DFPT permittivity and Born charges with their ground state (20 atoms, 75 k-points, spin-polarised): 1.9 min on 16 vCPUs (AMD EPYC).", "phonopy, phonon spectrum and thermal properties from given force constants (20 atoms): 9 s on 4 vCPUs (Intel Xeon).", "phonopy, phonon density of states from given force constants (20 atoms): 2 s on 4 vCPUs (Intel Xeon).", "phonopy, phonon dispersion from given force constants (20 atoms): 2 s on 4 vCPUs (Intel Xeon).", "Together these used 88 vCPU-hours."]}}